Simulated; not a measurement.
{"formula": "SrCaO2", "space_group": "I4_1/amd", "property": "point defect", "of": {"defect": "Sr vacancy"}, "method": {"name": "HSE06 supercell at one k-point, with the atoms held where r²SCAN left them after a search in PBEsol, and corrected for its size", "program": "VASP 6.6.1, with our DFT code for the band gap and the permittivities, and pydefect 0.10.1 for the correction", "known_error": "This sort of defect wasn't checked systematically, but donors' levels deeper than 0.1 eV were 0.3 eV from measured ones on average, and anion vacancies' 0.5 eV; it binds localised holes less deeply than our study in r²SCAN, by up to 2 eV in the widest gaps."}, "notes": ["Charges from +2 to −2 were calculated, in a supercell of 64 atoms whose images lie 10.0 Å apart. There, at one mean-value k-point, away from Γ, VASP relaxed 26 defect structures with PBEsol, and then, with r²SCAN, the best at each charge that the defect held. A relaxation stops, often at its first step in the second functional, once it is predicted to gain under 4 meV more in the first or 8 meV in the second, and that gain is counted. One that runs out of steps may have up to 50 meV left. The size correction (after Kumagai and Oba) uses a static permittivity of 16 to 22 by axis.", "At a charge of 0 or above, the vacancy's holes can bond the anions around it in many ways. So further starting structures brought those anions together, or moved one towards the empty site. The most promising new structures, if any, were also relaxed in r²SCAN, and count where it finds them clearly lower. A still lower one isn't ruled out.", "Only the nearest neighbours are listed, so longer bonds may be left out.", "The remaining notes are on the crystal's structure and ground state.", "The gap in r²SCAN is typically 20 to 30% too narrow, by our tests."], "caution": "Some of these results are doubtful; see the notes after them.", "structure": {"origin_choice": 2, "cell": {"a": 5, "c": 9.926}, "sites": [["Sr", "4a", 0, 0.75, 0.125], ["Ca", "4b", 0, 0.25, 0.375], ["O", "8e", 0, 0.25, 0.1351]], "relaxed_in": "r²SCAN", "starting_structure": "a calculated one from the Alexandria database"}, "values": {"host_band_gap_eV": 5.02, "stable_charges": [1, -1, -2], "further_charges_may_be_stable": true, "transition_levels": [{"charges": "+1/-1", "above_valence_band_eV": 0.53, "below_conduction_band_eV": 4.49}, {"charges": "-1/-2", "above_valence_band_eV": 0.99, "below_conduction_band_eV": 4.02}]}, "ground_state": {"method": "r²SCAN", "program": "our DFT code", "energy_above_hull_meV_per_atom": 35, "magnetic_order": "none"}, "notes_on_the_results": {"notes": ["VASP then ran HSE06 on five of the defect's structures and on the perfect cell, with the atoms held. Those are the states that were stable in r²SCAN or might become so, and the hybrid hasn't tested any other charge. The valence-band top is the perfect cell's highest level, moved by r²SCAN's step from its k-point to the true top, and the gap of 5.0 eV is HSE06's by our DFT code.", "As the Fermi level rises through the gap, the defect's charge goes from +1 to −1, then −2. (+1/−1) lies 0.53 eV above the valence-band top and 4.49 eV below the conduction-band bottom. It takes more than one electron at once (negative U), and there the charge 0 lies 0.40 eV higher. (−1/−2) lies 0.99 eV above the valence-band top and 4.02 eV below the conduction-band bottom.", "Counting from the valence-band top, the study from r²SCAN's energies, in the same gap, has (+1/−1) unsettled at 0.29 eV; (−1/−2) at 1.48 eV. That study's energy at a charge of −1 isn't plain r²SCAN's, whose self-interaction tends to spread a carrier. The trapped hole's energy is taken from its orbital, as calculated in the same structure without that carrier. Not all of that study's levels are settled.", "At a charge of −2, its 6 nearest O (at first 2.50 to 2.58 Å away) move about 0.15 Å outwards. At a charge of −1, with one unpaired electron and 65% of the atoms' spin on one O, its 6 nearest O (at first 2.50 to 2.58 Å away) move about 0.15 Å outwards. At a charge of +1, with one unpaired electron and 85% of the atoms' spin on three O, one O atom nearby moves 2.2 Å, and then has 1 O at 1.45 Å.", "At a charge of +1, HSE06 leaves a force of 1.0 eV/Å, net of any in the perfect cell, on an atom, so that state might gain up to some tenths of an eV by relaxing. With self-interaction taken out, the study in r²SCAN traps a hole 1.48 eV from the valence-band top, at a charge of −1. Methods can differ by half an eV or more on such a carrier, even on one structure.", "The study in r²SCAN has these doubts, which the hybrid hasn't tested. With the Fermi level at the valence-band top, Ca on Sr's site and a distant vacancy of Ca together cost 0.7 eV less, so there this vacancy may turn into such a pair.", "HSE06 often makes so wide a gap too narrow, by a few tenths of an eV or, in the widest, by over 2 eV, so levels may lie further from one edge or both than is given, and one just inside the true gap may be missed.", "The remaining notes are on the crystal's structure and ground state.", "Another structure of this formula, one from Alexandria in space group R-3m, lies 6 meV per atom below the crystal."]}, "run_times": {"this_property": ["Our DFT code, r²SCAN single point (8 atoms, 75 k-points): 4 s on 4 vCPUs (AMD EPYC).", "Our DFT code, HSE06 single point with band energies (8 atoms, 75 k-points, bands at 1 k-point): 17 s on 16 vCPUs (AMD EPYC).", "Our DFT code, r²SCAN single point with band energies (8 atoms, 147 k-points, bands at 4 k-points): 5 s on 4 vCPUs (AMD EPYC).", "Our DFT code, r²SCAN DFPT Γ-point phonons, permittivity and Born charges with their ground state (8 atoms, 75 k-points, further k-points of its own for the field's response): 26 s on 4 vCPUs (AMD EPYC).", "pydefect, finite-size charge corrections, 34 runs: 2 to 8 s each on 4 vCPUs (AMD EPYC), summing to 98 s.", "Its runs, timed or not, include those on the perfect crystal, and the semilocal search for the defect's structures."]}}